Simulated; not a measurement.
{"formula": "Cu6Au5Ga", "space_group": "Cmmm", "property": "plasma frequency and Fermi velocity", "method": {"name": "r²SCAN", "program": "The DFT code and BoltzTraP2 26.3.1", "known_error": "In our tests on 28 metals, its plasma frequencies missed the measured ones by 13% in the median and were mostly too high, most of all in the magnets Fe and FeSn, at 1.7 and 2.6 times the measured."}, "notes": ["BoltzTraP2 interpolated the bands from 3678 irreducible k-points. The sums over the Fermi surface are at 300 K, without spin–orbit coupling. The plasma frequency is Drude's, unscreened. All electrons are taken to have one mean free path λ, which isn't calculated. Correlations that make electrons heavier are left out."], "values": {"plasma_frequency_eV": 7.48, "rms_fermi_velocity_1e5_m_per_s": 10.3, "resistivity_times_mean_free_path_1e-16_ohm_m2": 9.29, "lowest_plasma_frequency_eV": 7.17, "highest_plasma_frequency_eV": 7.75, "resistivity_times_mean_free_path_along_best_axis_1e-16_ohm_m2": 8.63, "resistivity_times_mean_free_path_along_worst_axis_1e-16_ohm_m2": 9.99}, "structure": {"cell": {"a": 3.984, "b": 11.936, "c": 7.24}, "sites": [["Cu", "4k", 0, 0, 0.2513], ["Cu", "8n", 0, 0.3357, 0.2538], ["Au", "2b", 0.5, 0, 0], ["Au", "4i", 0, 0.1674, 0], ["Au", "4j", 0, 0.1622, 0.5], ["Ga", "2c", 0.5, 0, 0.5]], "relaxed_in": "r²SCAN", "starting_structure": "a calculated one from the Alexandria database"}, "ground_state": {"method": "r²SCAN", "program": "dft", "energy_above_hull_meV_per_atom": 15, "magnetic_order": "none"}, "notes_on_the_results": {"notes": ["The plasma frequency is 7.75 eV along a, 7.51 along b and 7.17 along c, with a root mean square of 7.48. On their own k-mesh, these sums have 0.29 states per eV and atom at the Fermi level.", "The resistivity times λ is 8.63 × 10⁻¹⁶ Ω m² along a, 9.34 along b and 9.99 along c, with a harmonic mean of 9.29.", "The remaining notes are on the crystal's structure and ground state.", "The crystal's relaxation began in space group P2/m with 12 atoms in the primitive cell, and ended within 0.03 Å of the higher symmetry of space group Cmmm."]}, "run_times": {"this_property": ["r²SCAN single point with band energies, 14 runs (12 atoms, 300 k-points): from 11 s (bands at 88 k-points) to 29 s (bands at 735 k-points) on 16 vCPUs (AMD EPYC), summing to 5.6 min.", "BoltzTraP2, band interpolation and Boltzmann transport, 4 runs (12 atoms, 7 bands): from 13 s (88 irreducible k-points) to 30 s (1,367 irreducible k-points) on 4 vCPUs (Intel Xeon), summing to 78 s.", "BoltzTraP2, band interpolation and Boltzmann transport (12 atoms, 7 bands, 3,678 irreducible k-points): 61 s on 32 vCPUs (AMD EPYC).", "Together these used 2.1 vCPU-hours."]}}